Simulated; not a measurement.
{"formula": "ScHf3Zn8", "space_group": "P3m1", "property": "orbital make-up of the electronic states", "method": {"name": "r²SCAN, with Löwdin's projections of the states", "program": "our DFT code", "known_error": "In our tests on 61 crystals, our DFT code and VASP agreed within 0.05 eV on a centre and 1 point on a share nine times in ten, but another choice of orbitals often changes a share by 10 to 60% of itself, and typically moves a centre by 0.1 eV, or by 0.3 for an early metal's d and 0.7 for a metal's p."}, "notes": ["Our DFT code projects the states on free atoms' orbitals, made orthogonal by Löwdin's method, and our own script averages over energy, so counts and shares are approximate.", "A shell's centre is the mean energy of the middle 80% of its filled states, over all its element's atoms, and its marks are the means around their 10% and 90% points. Its count includes its share of the bonds, so a formally empty shell has one too.", "In our tests against measurement (in arXiv:1505.05245 and arXiv:2007.11150), r²SCAN put the d states of Zn and Cd 1.6 to 3.2 eV too high.", "Energies are from the Fermi level, and states are counted down to −17 eV. A shell may have gaps between its marks, so its centre is a mean and needn't be a level. Weight in a distant band can pull a mark far out, and the centre too.", "Densities of states are of both spins, and are converged to about 5%, except beside narrow peaks and in dips. Those at the Fermi level are averaged over about 0.1 eV, so beside a steep edge they take in its tail.", "The rest of the states lies in shells that aren't named, such as most elements' outer s, or in no orbital, as between the atoms. Most metals' empty p shells aren't projected on, so their neighbours' counts and shares take in part of that weight.", "The d shell of Sc is wide enough to take in part of the neighbours' states, so its weight in the filled states and at the Fermi level can be too high.", "These states are calculated without spin–orbit coupling, which would split Hf 5d.", "The remaining notes are on the crystal's structure and ground state.", "r²SCAN can give a metal moments that are too large, or that the real one lacks, and can choose the wrong order."], "caution": "The crystal's structure or ground state is in some doubt; see the notes after the results.", "values": {"filled_shells": {"Sc 3d": {"electrons_per_atom": 2.2, "centre_eV": -1.38, "lower_mark_eV": -5.3, "upper_mark_eV": -0.1}, "Hf 5d": {"electrons_per_atom": 3.6, "centre_eV": -1.77, "lower_mark_eV": -5.8, "upper_mark_eV": -0.3}, "Zn 3d": {"electrons_per_atom": 9.9, "centre_eV": -7.42, "lower_mark_eV": -8.0, "upper_mark_eV": -6.9}}, "states_at_the_fermi_level_per_eV_per_atom": 0.62, "mean_states_per_eV_per_atom_in_ranges_from_the_fermi_level": {"−1.5 to 0 eV": 0.62, "−0.3 to 0 eV": 0.65, "0 to 0.3 eV": 0.51, "0 to 1.5 eV": 0.46}, "shares_at_the_fermi_level_percent": {"Hf 5d": 54, "Sc 3d": 20, "Zn 3d": 2, "the rest": 24}, "states_at_the_fermi_level_per_eV_per_atom_of_its_element": {"Sc 3d": 1.48, "Hf 5d": 1.33, "Zn 3d": 0.019}}, "structure": {"cell": {"a": 5.189, "c": 8.353}, "sites": [["Sc", "1a", 0, 0, 0], ["Hf", "1a", 0, 0, 0.3742], ["Hf", "1b", "1/3", "2/3", 0.5001], ["Hf", "1b", "1/3", "2/3", 0.8645], ["Zn", "1c", "2/3", "1/3", 0.4331], ["Zn", "1c", "2/3", "1/3", 0.9335], ["Zn", "3d", 0.495, 0.505, 0.1847], ["Zn", "3d", 0.8376, 0.1624, 0.684]], "relaxed_in": "r²SCAN", "starting_structure": "a calculated one from the Alexandria database"}, "ground_state": {"method": "r²SCAN", "program": "our DFT code", "energy_above_hull_meV_per_atom": 26, "magnetic_order": "ferromagnetic", "kind_of_order_is_decided_in_this_method": false}, "notes_on_the_results": {"notes": ["Within 1.5 eV of the Fermi level the density of states, per eV and atom and averaged over about 0.1 eV, is highest (0.80) at −0.70 eV. It stays above half of that from −1.93 to +1.18 eV, which reaches beyond those 1.5 eV. Within 1.5 eV of the Fermi level it is lowest (0.33) at +1.30 eV.", "The remaining notes are on the crystal's structure and ground state.", "The magnetic order is undecided, since the lowest states are too close to rank with confidence."]}, "run_times": {"this_property": ["Our DFT code, r²SCAN single point with density of states (12 atoms, 320 k-points, 1,800-point k-mesh for the density of states, spin-polarised): 2.2 min on 16 vCPUs (AMD EPYC)."]}}